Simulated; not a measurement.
{"formula": "AgP2", "space_group": "P2_1/c", "property": "large polarons", "method": {"name": "r²SCAN, by Fröhlich's model and Feynman's solution of it, from the band masses, the Born charges and the vibrations at Γ", "program": "dft", "known_error": "In our tests on six simple semiconductors and halides, the electrons' coupling lay within 20% of the value that follows from measurements in five (listed by Devreese, arXiv:cond-mat/0004497) and was half of it in CuCl (whose measured phonon we took from memory), and holes, edges of d or f bands and compounds of Pb, Bi or Po weren't tested."}, "notes": ["Masses are in electron masses, at the polar phonons' energy from each band edge, and α is the Fröhlich coupling. The model leaves out short-range forces, which can trap a carrier whatever its α.", "Here k is in the reciprocal vectors of the cell that is given."], "caution": "Some of these results are doubtful; see the notes after them.", "values": {"electron_frohlich_coupling": 0.101, "electron_polaron_binding_meV": 1.7, "electron_polaron_mass_m_e": 0.41, "hole_frohlich_coupling": 0.099, "hole_polaron_binding_meV": 1.7, "hole_polaron_mass_m_e": 0.34, "mean_longitudinal_polar_phonon_meV": 17}, "structure": {"cell": {"a": 6.21, "b": 5.085, "c": 7.842, "beta": 113.32}, "sites": [["Ag", "4e", 0.1421, 0.0495, 0.4018], ["P", "4e", 0.2761, 0.7297, 0.7001], ["P", "4e", 0.4114, 0.094, 0.0844]], "relaxed_in": "r²SCAN", "starting_structure": "a measured one from the Crystallography Open Database"}, "ground_state": {"method": "r²SCAN", "program": "dft", "energy_above_hull_meV_per_atom": 0, "magnetic_order": "none"}, "notes_on_the_results": {"notes": ["ε∞ is 12.60 and ε₀ is 13.5, and 1/ε∞ − 1/ε₀, as a mean over directions, is 0.00536. The longitudinal polar modes that screen most lie between 7 and 54 meV. One mean stands for them only roughly.", "Electrons, at a point near k = (0.08, 0, 0.2): the conductivity mass is 0.40, and α uses ⟨√m⟩² = 0.40. Summed over the polar modes, α is 0.10, and with a mean phonon of 17 meV the length √(ħ/2mω) is 23.4 Å. The polaron is bound by 1.7 meV, and its mass is 0.41. Another valley, 0.07 eV further from the gap, is left out.", "Holes, at the zone-boundary point k = (0.5, 0, 0): the conductivity mass is 0.34, and α uses ⟨√m⟩² = 0.41. Summed over the polar modes, α is 0.10, and with a mean phonon of 18 meV the length √(ħ/2mω) is 23.1 Å. The polaron is bound by 1.7 meV, and its mass is 0.34. With the band's anisotropy, the coupling is taken to add to the polaron's mass as α = 0.13 would in a round band. By direction and band, the masses run from about 0.21 to 2.0 or more, so one mass stands for them only roughly.", "With so narrow a calculated gap, ε∞ and a light band's mass can be far off, and the polarons' values with them.", "The remaining notes are on the crystal's structure and ground state.", "At its size, the gap in r²SCAN is typically 20 to 40% too narrow, by our tests, and can be under half the real one."]}, "run_times": {"this_property": ["r²SCAN DFPT Γ-point phonons, permittivity and Born charges with their ground state (12 atoms, 96 k-points, 576-point k-mesh for the field's response in a reduced basis): 5.4 min on 16 vCPUs (AMD EPYC).", "r²SCAN single point with band energies, 2 runs (12 atoms, 96 k-points): 8 s (bands at 105 k-points) and 10 s (bands at 197 k-points) on 16 vCPUs (AMD EPYC).", "r²SCAN single point with band energies, 6 runs (12 atoms, 96 k-points): from 7 s (bands at 9 k-points) to 11 s (bands at 39 k-points) on 4 vCPUs (AMD EPYC), summing to 49 s.", "Together these used 95 vCPU-minutes."]}}